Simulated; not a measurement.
{"formula": "LaCuAl", "space_group": "P-62m", "property": "Bader charges", "method": {"name": "r²SCAN, with Bader's analysis of the density", "program": "our DFT code", "known_error": "In our tests on over 100 crystals, our DFT code's and VASP's mean charges of an element differed by 0.01 e in the median, and by about 0.3 e at most, in perchlorates, where our DFT code's match a calculation with all the electrons."}, "notes": ["Sites are numbered by element in the order of the structure's list, and are given only where an element's atoms differ by 0.05 e or more.", "A Bader charge is not an oxidation state: in a salt it's usually smaller, and in an alloy it also counts how the atoms share the space.", "Our own script averages the atoms' charges, and gives any maximum of the density on a bond between two like atoms of a non-metal or metalloid to those atoms.", "Electrons between the atoms, as in an electride, count as an atom's unless the density has a maximum there."], "structure": {"cell": {"a": 7.291, "c": 4.178}, "sites": [["La", "3f", 0.423, 0, 0], ["Cu", "1a", 0, 0, 0], ["Cu", "2d", "1/3", "2/3", 0.5], ["Al", "3g", 0.7777, 0, 0.5]], "relaxed_in": "r²SCAN", "starting_structure": "a calculated one from the Alexandria database"}, "values": {"mean_charges_e": {"La": 1.26, "Cu": -1.3, "Al": 0.04}, "charges_of_unlike_sites_e": {"Cu1": -1.69, "Cu2": -1.1}, "mean_basin_volumes_Å3": {"La": 23.0, "Cu": 22.0, "Al": 19.1}}, "ground_state": {"method": "r²SCAN", "program": "our DFT code", "energy_above_hull_meV_per_atom": 0, "magnetic_order": "none"}, "run_times": {"this_property": ["Our DFT code, r²SCAN single point with Bader charges (9 atoms, 588 k-points): 42 s on 4 vCPUs (AMD EPYC)."]}}